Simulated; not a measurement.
{"material": "P-3m1 PtSe₂(0001) on Cmc2₁ Ag₂GeS₃(010)", "family": "metals on semiconductors and insulators", "design": {"substrate": "Ag2GeS3", "film": "PtSe2", "fit": 1}, "method": "One abrupt interface between two stoichiometric slabs in vacuum, at 0 K, with the film strained to the substrate. Indices are on the axes of each space group's standard setting. Each crystal was relaxed beforehand in r²SCAN+rVV10 in VASP. The learned potential PET-MAD ranked its faces and endings, and with D3 chose the arrangement, and but for magnetic metals and some other magnets set the film's thinning and inner displacements and each slab's far face, which DFT holds as they are. r²SCAN+rVV10 in our DFT code (PAW, 480 eV, dipole correction) relaxed up to 6 Å on each side of the interface, and the same atoms of each slab alone, for up to three pairs of endings. The values are those of the pair with the highest work of separation less the cost of its two cuts, which is the potential's less what the bare slabs gain in DFT. Band edges are those of the unstrained bulk crystals in HSE06, plus any spin–orbit shift from r²SCAN in VASP, lined up by the atoms' potentials in each slab's middle, and followed to the interface along any field there.", "check_against_measurements": {"summary": "The barriers were compared with published measurements on 249 pairs, whatever face was measured and with a pair's two barriers related by its measured gap, and were 0.45 eV off for electrons and 0.53 for holes (root mean square), with the largest misses on wide gaps. Their differences between two substrates under one metal beat predicting none, though for electrons only narrowly without the gaps of over 5 eV, but those between two metals on one substrate didn't: they were 0.44 eV off against 0.38, though 70% of those measured at 0.2 eV or more had the right sign. The works were compared with those of 62 pairs, mostly from liquid drops on ceramics or glass and then raised by 28% (the median by which the solid metals' calculated surface energies exceed their liquids' measured surface tensions), and were 0.76 J/m² too high on average, most of all on nitrides, SiC and diamond, and their differences were worse than predicting none (1.04 against 0.54 J/m²). The dipole is unchecked. Where two metals' barriers were calculated to differ by 0.65 eV or more, the measured difference was typically a third of that, so a ranking of metals is the calculation's, and may not hold in real contacts. The 25 electron barriers that were calculated at 0.6 eV or less, with 1.5 eV or more for holes, were 0.5 eV too low on average. About a fifth of the library was added after this comparison: most of its magnets, ordered alloys and semimetals, every crystal of over 24 atoms, and those with Pr, Nd or a noble gas. Eleven electron barriers with those metals, seven of them Cr's, were then 0.77 eV off, or 0.43 without Cr on BN, which was 2.2 eV too low. Three more were stopped unfinished.", "properties": {"electron barrier": {"bar": "missed, with an error in a change of substrate of 0.63 eV, against a bar of 0.40 and 1.31 for predicting no change", "least_change_taken_as_resolved": "0.65 eV"}, "hole barrier": {"bar": "missed, with an error in a change of substrate of 0.80 eV, against a bar of 0.40 and 1.71 for predicting no change", "least_change_taken_as_resolved": "0.8 eV"}}, "failed": {"a barrier's change between two metals on one substrate": "an error of 0.44 eV, against a bar of 0.40 and 0.38 for predicting no change", "work of separation": "an error in a change of 1.04 J/m², against a bar of 0.45 and 0.54 for predicting no change"}}, "known_limit": "Against measurements of liquid metals on crystals with a gap, this method's works of separation did worse than predicting no change. They are those of ideal, clean faces, and can be many times the measured ones, above all on diamond, SiC and nitrides.", "warnings": ["Nothing tests how far the two crystals would react in time, or whether this interface could be grown. Other faces, endings or oxygen contents can give very different values."], "caution": "Some of these results are doubtful; see the notes after them.", "substrate": {"formula": "Ag2GeS3", "space_group": "Cmc2_1", "lattice_lengths_A": [11.71, 6.995, 6.43], "face": "(010)", "cells_in_the_ending": 1, "outer_planes_before_relaxing": "Ag₂GeS, S₂ at 0.4 Å, GeS₂ at 1.2 Å, Ag₂S at 1.5 Å", "on_the_relaxed_bare_face": "each element's outermost atom lies at a depth of 0.0 Å for S, 0.9 Å for Ge and 1.0 Å for Ag", "hse06_gap_eV": 1.62, "r2scan_rvv10_gap_without_spin_orbit_coupling_eV": 0.92, "spin_orbit_coupling_included": true, "bare_ionisation_energy_eV": 6.19, "bare_electron_affinity_eV": 4.57}, "film": {"formula": "PtSe2", "space_group": "P-3m1", "lattice_lengths_A": [3.73, 3.73, 5.346], "face": "(0001)", "cells_in_the_ending": 1, "outer_planes_before_relaxing": "Se, Pt at 1.3 Å, Se at 2.6 Å", "on_the_relaxed_bare_face": "each element's outermost atom lies at a depth of 0.0 Å for Se and 1.3 Å for Pt", "note": "The lattice lengths are the unstrained crystal's, and the bare levels the strained film's.", "bare_work_function_eV": 4.98}, "fit": "6 cells of PtSe₂(0001) on 1 of Ag₂GeS₃(010), with [1-100] along [001], in 75.3 Å² and 138 atoms; the film is strained by +4.6% and −0.5% in the plane and −2.8% along its normal", "values": {"electron_barrier_eV": 0.93, "hole_barrier_eV": 0.69, "work_of_separation_J_per_m2": 0.42, "shortest_distance_across_A": 2.6, "interface_dipole_eV": -0.52}, "standard_errors": {"electron_barrier_eV": 0.08, "hole_barrier_eV": 0.08, "interface_dipole_eV": 0.08}, "definitions": {"electron_barrier_eV": "The substrate's conduction edge less the Fermi level.", "hole_barrier_eV": "The Fermi level less the substrate's valence edge.", "work_of_separation_J_per_m2": "The energy to part the interface into two relaxed slabs, with the film still strained.", "shortest_distance_across_A": "The shortest distance between an atom of the substrate and one of the film.", "interface_dipole_eV": "How far joining raises the film's levels against the substrate's, from where a common vacuum level puts them.", "standard_errors": "Rough allowances for tied endings, a field in a slab, charge in r²SCAN's bands or a semimetal's gap on the k-mesh. They aren't statistical, and leave out the method's own error."}, "search": ["the learned potential PET-MAD, with D3's dispersion, relaxed 32 placings, and has a work of separation of 0.44 J/m² for this one", "Ag₂GeS₃ ends, before relaxing and in one cell of its face, in Ag₂GeS, S₂ at 0.4 Å, GeS₂ at 1.2 Å, Ag₂S at 1.5 Å", "PtSe₂ ends, before relaxing and in one cell of its face, in Se, Pt at 1.3 Å, Se at 2.6 Å"], "other_endings": [], "bonding": "shortest distance across 2.60 Å (Se–Ge, the film's atom first); contacts within 1.17 times their covalent radii and 0.7 Å of both atoms' shortest: Se–Ge 1.3 per nm² at 2.60 Å, Se–Ag 2.7 per nm² at 2.88–2.89 Å", "structure": {"cell_A": [[6.43, 0.0, 0.0], [0.0, 11.71, 0.0], [0.0, 0.0, 51.2]], "symbols": "S Ag Ag Ge S S S S Ge Ag Ag S S Ag Ag Ge S S S S Ge Ag Ag S S Ag Ag Ge S S S S Ge Ag Ag S S Ag Ag Ge S S S S Ge Ag Ag S S Ag Ag Ge S S S S Ge Ag Ag S S Ag Ag Ge S S S S Ge Ag Ag S S Ag Ag Ge S S S S Ge Ag Ag S Se Pt Se Se Pt Se Se Pt Se Se Pt Se Se Pt Se Se Pt Se Se Pt Se Se Pt Se Se Pt Se Se Pt Se Se Pt Se Se Pt Se Se Pt Se Se Pt Se Se Pt Se Se Pt Se Se Pt Se Se Pt Se", "substrate_atoms": 84, "positions_from_the_learned_potential_A": [[1.33, 0.0, 6.72], [2.88, 3.69, 7.69], [2.87, 8.01, 7.69], [3.26, 0.0, 7.58], [0.58, 4.07, 6.99], [0.57, 7.64, 6.99], [4.38, 1.79, 7.96], [4.38, 9.92, 7.96], [0.15, 5.86, 8.13], [0.55, 1.87, 8.28], [0.55, 9.85, 8.28], [4.2, 5.86, 8.34], [1.04, 5.86, 10.28], [3.25, 9.85, 10.23], [3.24, 1.85, 10.23], [3.37, 5.85, 10.46], [0.78, 9.85, 10.76], [0.78, 1.86, 10.76], [3.93, 7.7, 11.47], [3.93, 4.01, 11.47], [0.18, 0.0, 11.71], [6.42, 7.66, 11.8], [6.42, 4.05, 11.8], [4.28, 0.0, 11.84], [1.06, 0.0, 13.82], [3.21, 4.05, 13.87], [3.21, 7.66, 13.87], [3.4, 0.0, 13.95], [0.72, 4.01, 14.19], [0.72, 7.7, 14.19], [3.93, 1.85, 14.97], [3.93, 9.86, 14.97], [0.18, 5.85, 15.21], [6.42, 1.8, 15.29], [6.42, 9.91, 15.29], [4.28, 5.85, 15.34], [1.06, 5.85, 17.32], [3.21, 9.91, 17.37], [3.21, 1.8, 17.37], [3.4, 5.85, 17.45], [0.72, 9.86, 17.69], [0.72, 1.85, 17.69], [3.93, 7.7, 18.47], [3.93, 4.01, 18.47], [0.18, 0.0, 18.71], [6.42, 7.66, 18.79], [6.42, 4.05, 18.79], [4.28, 0.0, 18.84], [1.06, 0.0, 20.82], [3.21, 4.05, 20.86], [3.21, 7.66, 20.86], [3.4, 0.0, 20.95], [0.72, 4.01, 21.19], [0.72, 7.7, 21.19], [3.93, 1.85, 21.97], [3.93, 9.86, 21.97], [0.18, 5.85, 22.2], [6.42, 1.8, 22.29], [6.42, 9.91, 22.29], [4.28, 5.85, 22.34], [1.06, 5.85, 24.31], [3.21, 9.91, 24.36], [3.21, 1.8, 24.36], [3.4, 5.85, 24.45], [0.71, 9.85, 24.7], [0.71, 1.86, 24.7], [4.07, 7.72, 25.32], [4.06, 3.99, 25.33], [0.18, 0.0, 25.7], [0.07, 7.71, 26.05], [0.07, 4.0, 26.05], [4.27, 0.0, 25.84], [1.01, 11.71, 27.83], [3.75, 3.94, 27.76], [3.77, 7.78, 27.75], [3.39, 0.0, 27.96], [1.15, 4.08, 28.31], [1.17, 7.62, 28.3], [3.82, 1.81, 29.08], [3.83, 9.91, 29.08], [0.14, 5.86, 29.07], [6.25, 2.08, 28.82], [6.25, 9.61, 28.8], [4.41, 5.86, 29.22], [1.68, 3.91, 44.48], [2.72, 1.96, 43.22], [0.55, 1.96, 41.97], [1.54, 3.92, 39.32], [2.59, 1.97, 38.06], [0.42, 1.97, 36.79], [1.4, 3.93, 34.18], [2.45, 1.96, 32.97], [0.29, 1.93, 31.66], [1.68, 7.81, 44.48], [2.72, 5.86, 43.22], [0.55, 5.86, 41.97], [1.54, 7.82, 39.32], [2.59, 5.87, 38.06], [0.42, 5.87, 36.79], [1.4, 7.79, 34.19], [2.48, 5.86, 32.91], [0.33, 5.86, 31.67], [4.89, 5.86, 44.48], [5.93, 3.91, 43.22], [3.76, 3.91, 41.97], [4.76, 5.87, 39.32], [5.81, 3.92, 38.06], [3.64, 3.92, 36.79], [4.63, 5.86, 34.15], [5.66, 3.89, 32.89], [3.47, 3.88, 31.66], [1.68, 0.01, 44.48], [2.72, 9.77, 43.22], [0.55, 9.77, 41.97], [1.54, 0.02, 39.32], [2.59, 9.77, 38.06], [0.42, 9.77, 36.79], [1.4, 0.01, 34.22], [2.45, 9.76, 32.97], [0.29, 9.79, 31.66], [4.89, 9.77, 44.48], [5.93, 7.81, 43.22], [3.76, 7.81, 41.97], [4.76, 9.77, 39.32], [5.81, 7.82, 38.06], [3.64, 7.82, 36.79], [4.63, 9.75, 34.17], [5.66, 7.83, 32.89], [3.47, 7.85, 31.66], [4.89, 1.96, 44.48], [5.93, 0.01, 43.22], [3.76, 0.01, 41.97], [4.76, 1.97, 39.32], [5.81, 0.02, 38.06], [3.64, 0.01, 36.79], [4.63, 1.97, 34.17], [5.65, 0.01, 32.94], [3.45, 0.01, 31.72]], "relaxed_positions_A": [[1.33, 0.0, 6.72], [2.88, 3.69, 7.69], [2.87, 8.01, 7.69], [3.26, 0.0, 7.58], [0.58, 4.07, 6.99], [0.57, 7.64, 6.99], [4.38, 1.79, 7.96], [4.38, 9.92, 7.96], [0.15, 5.86, 8.13], [0.55, 1.87, 8.28], [0.55, 9.85, 8.28], [4.2, 5.86, 8.34], [1.04, 5.86, 10.28], [3.25, 9.85, 10.23], [3.24, 1.85, 10.23], [3.37, 5.85, 10.46], [0.78, 9.85, 10.76], [0.78, 1.86, 10.76], [3.93, 7.7, 11.47], [3.93, 4.01, 11.47], [0.18, 0.0, 11.71], [6.42, 7.66, 11.8], [6.42, 4.05, 11.8], [4.28, 0.0, 11.84], [1.06, 0.0, 13.82], [3.21, 4.05, 13.87], [3.21, 7.66, 13.87], [3.4, 0.0, 13.95], [0.72, 4.01, 14.19], [0.72, 7.7, 14.19], [3.93, 1.85, 14.97], [3.93, 9.86, 14.97], [0.18, 5.85, 15.21], [6.42, 1.8, 15.29], [6.42, 9.91, 15.29], [4.28, 5.85, 15.34], [1.06, 5.85, 17.32], [3.21, 9.91, 17.37], [3.21, 1.8, 17.37], [3.4, 5.85, 17.45], [0.72, 9.86, 17.69], [0.72, 1.85, 17.69], [3.93, 7.7, 18.47], [3.93, 4.01, 18.47], [0.18, 0.0, 18.71], [6.42, 7.66, 18.79], [6.42, 4.05, 18.79], [4.28, 0.0, 18.84], [1.06, 0.0, 20.82], [3.21, 4.05, 20.86], [3.21, 7.66, 20.86], [3.4, 0.0, 20.95], [0.72, 4.01, 21.19], [0.72, 7.7, 21.19], [3.93, 1.85, 21.97], [3.93, 9.86, 21.97], [0.18, 5.85, 22.2], [6.42, 1.8, 22.29], [6.42, 9.91, 22.29], [4.28, 5.85, 22.34], [1.06, 5.85, 24.31], [3.21, 9.91, 24.36], [3.21, 1.8, 24.36], [3.4, 5.85, 24.45], [0.71, 9.85, 24.71], [0.71, 1.86, 24.71], [4.07, 7.72, 25.34], [4.06, 3.99, 25.34], [0.19, 0.0, 25.71], [0.09, 7.72, 26.06], [0.08, 4.0, 26.06], [4.28, 0.0, 25.85], [1.03, 11.71, 27.82], [3.72, 3.96, 27.76], [3.74, 7.77, 27.76], [3.41, 0.0, 27.96], [1.13, 4.08, 28.33], [1.14, 7.62, 28.33], [3.82, 1.82, 29.08], [3.83, 9.9, 29.08], [0.11, 5.86, 29.06], [6.26, 2.04, 28.83], [6.26, 9.65, 28.82], [4.39, 5.86, 29.26], [1.68, 3.9, 44.44], [2.72, 1.95, 43.17], [0.55, 1.95, 41.92], [1.54, 3.91, 39.27], [2.59, 1.96, 38.01], [0.43, 1.96, 36.75], [1.39, 3.93, 34.19], [2.45, 1.95, 32.97], [0.29, 1.93, 31.67], [1.68, 7.81, 44.44], [2.72, 5.86, 43.17], [0.55, 5.85, 41.92], [1.54, 7.81, 39.27], [2.59, 5.86, 38.01], [0.43, 5.86, 36.75], [1.39, 7.79, 34.19], [2.48, 5.86, 32.92], [0.32, 5.86, 31.66], [4.89, 5.85, 44.44], [5.94, 3.9, 43.17], [3.77, 3.9, 41.92], [4.76, 5.86, 39.27], [5.81, 3.91, 38.01], [3.64, 3.91, 36.75], [4.63, 5.86, 34.15], [5.66, 3.89, 32.89], [3.47, 3.88, 31.66], [1.68, -0.0, 44.44], [2.72, 9.76, 43.17], [0.55, 9.76, 41.92], [1.54, 0.01, 39.27], [2.59, 9.77, 38.01], [0.43, 9.76, 36.75], [1.38, 0.01, 34.23], [2.45, 9.77, 32.97], [0.29, 9.79, 31.67], [4.89, 9.76, 44.44], [5.94, 7.81, 43.17], [3.77, 7.81, 41.92], [4.76, 9.77, 39.27], [5.81, 7.81, 38.01], [3.64, 7.81, 36.75], [4.63, 9.74, 34.18], [5.66, 7.83, 32.89], [3.47, 7.84, 31.66], [4.89, 1.95, 44.44], [5.94, 0.0, 43.17], [3.77, -0.0, 41.92], [4.76, 1.96, 39.27], [5.81, 0.01, 38.01], [3.64, 0.01, 36.75], [4.63, 1.98, 34.18], [5.65, 0.01, 32.95], [3.45, 0.01, 31.71]], "largest_force_eV_per_A": 0.021}, "notes_on_the_results": {"warnings": ["PtSe₂ has few states at its Fermi level, which its faces, strain or doping can therefore move, and it's calculated without spin–orbit coupling. On this k-mesh its slab shows a gap of 0.17 eV, within which that level is unsure, and the standard errors allow half of it.", "The calculated cell of PtSe₂ differs in shape from its measured one by over 5%, so the fit and the strains may not be the real crystal's."]}, "run_times": ["structure search with the learned potential PET-MAD and D3 (138 atoms): 242 s on 16 vCPUs (AMD EPYC).", "r²SCAN+rVV10 potentials and edges of a bulk crystal in our DFT code (12 atoms): 7 s on 16 vCPUs (AMD EPYC).", "HSE06 band edges of a bulk crystal in our DFT code (12 atoms): 14 s on 16 vCPUs (AMD EPYC).", "r²SCAN+rVV10 relaxation of a slab in our DFT code, 3 runs (54 to 138 atoms): 37 to 577 s each on 16 vCPUs (AMD EPYC, Intel Xeon).", "r²SCAN+rVV10 single point of a slab in our DFT code, 2 runs (84 to 138 atoms): 122 to 825 s each on 60 vCPUs (AMD EPYC, Intel Xeon).", "r²SCAN+rVV10 single point of a slab in our DFT code (54 atoms): 212 s on 16 vCPUs (Intel Xeon)."]}